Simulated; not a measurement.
{"formula": "K2CuCr2O8·2H2O", "space_group": "P-1", "property": "altermagnetism and spin splitting", "method": {"name": "r²SCAN+U (U = 3 eV on Cu and 1 eV on Cr)", "program": "dft", "known_error": "Its classing of a given order agreed with a second analysis for all 137 antiferromagnets in our tests, so it is as sure as the calculated order and structure."}, "notes": ["These values belong to the calculated collinear order, which may well not be the real one, and another order would have others.", "The remaining notes are on the crystal's structure and ground state.", "In our tests on ten oxides and oxychlorides of divalent Cu, the gap in r²SCAN with a U missed measured ones by 0.4 eV on average, and was from 1.0 too narrow to 0.4 too wide.", "r²SCAN+U can choose the wrong magnetic order, or give one to a crystal that really has none."], "caution": "The crystal's structure or ground state is in some doubt; see the notes after the results.", "values": {"is_altermagnet": false, "largest_spin_moment_within_a_sphere_μB": 0.75}, "structure": {"cell": {"a": 5.795, "b": 6.222, "c": 7.368, "alpha": 110.36, "beta": 95.5, "gamma": 108.04}, "sites": [["K", "2i", 0.3487, 0.6996, 0.2408], ["Cu", "1a", 0, 0, 0], ["Cr", "2i", 0.307, 0.6604, 0.7643], ["O", "2i", 0.0596, 0.9859, 0.2647], ["O", "2i", 0.089, 0.7102, 0.8907], ["O", "2i", 0.215, 0.3616, 0.6272], ["O", "2i", 0.3489, 0.8151, 0.6273], ["O", "2i", 0.4319, 0.2596, 0.0785], ["H", "2i", 0.068, 0.1404, 0.7089], ["H", "2i", 0.1064, 0.1411, 0.3829]], "relaxed_in": "r²SCAN+U (U = 3 eV on Cu and 1 eV on Cr)", "starting_structure": "a calculated one from the Open Quantum Materials Database"}, "ground_state": {"method": "r²SCAN+U", "program": "dft", "energy_above_hull_meV_per_atom": 0, "magnetic_order": "antiferromagnetic", "kind_of_order_is_decided_in_this_method": false}, "notes_on_the_results": {"notes": ["In the calculated order, spins are opposed in all of the Cu–Cu pairs at 5.80 Å and in all at 6.22 Å. The real crystal's pattern can be another.", "It isn't an altermagnet, since a translation takes one spin's atoms to the other's, which makes the two spins' bands the same at every k-point. None of the orders that were searched is one.", "The remaining notes are on the crystal's structure and ground state.", "The magnetic order is undecided, since the lowest states are too close to rank with confidence.", "The gap depends on the order: in r²SCAN+U and on the same k-points, another state, with a net moment of 1.0 μB per formula unit, has a gap that is 0.09 eV narrower."]}}